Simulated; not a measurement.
{"material": "amorphous Si₀.₇Ti₀.₃O₂ on 4H-SiC", "family": "amorphous insulators on GaN and silicon carbide", "design": {"channel": "4H-SiC", "host": "Si", "guest": "Ti", "share": 0.3, "nitrogen": 0}, "what": "one cell of amorphous Si₀.₇Ti₀.₃O₂", "formula": "Ti11O74Si26", "method": "Quenched from the melt with the learned potential PET-MAD, which also gave the vibrations, and relaxed with its cell in r²SCAN (our DFT code). The gap with vibrations is from one snapshot, so its difference from the gap at rest is noisy. A gap is at Γ. It passes over one filled level for every 20 anions, and up to as many empty ones that are spread over fewer than ten atoms. The optical permittivity is from r²SCAN in VASP.", "check_against_measurements": {"summary": "Barriers for holes were compared with 18 photoemission values from three groups, mostly of simple oxides on GaN. A change of insulator within one group's values was 0.63 eV off, against 1.03 eV for predicting no change, but among the metal oxides alone it was hardly better than predicting no change. Barriers for electrons failed the same check (1.6 eV off, no better than no change), and oxynitrides, the interface's own dipole and the other properties are unchecked.", "properties": {"barrier for holes": {"bar": "missed, with an error in a change of 0.63 eV, where 0.5 was allowed and predicting no change gives 1.03", "least_change_taken_as_resolved": "0.65 eV"}}, "failed": {"barrier for electrons": "an error in a change of 1.63 eV, against a bar of 0.50 and 1.60 for predicting no change"}}, "known_limit": "Against 12 measured cases on GaN and SiC, ten of this method's conduction edges were within about 0.8 eV, as often high as low. MgO's was about 3 eV too low, and that of an oxide of Al and Ti 1.5 eV too high. So a change in the barrier for electrons between insulators was no better than predicting none.", "caveats": ["By our own rule, a cell is partly crystallised if its cations' strongest Bragg peak is over half a perfect crystal's. Glassy ones have 0.15 to 0.4 of it, and some lie between.", "The hybrid's gaps of these glasses can miss those of real films by about 2 eV either way. Silica's is 9.9 eV against a measured 8.9 (Afanas'ev and Stesmans, 2000), and MgO's barriers on GaN are 2.3 eV for holes and 0.1 for electrons, against a measured 1.2 and 2.8 (Supardan and colleagues, 2019)."], "quench_ps": 13.8, "partly_crystallised": false, "density_g_cm3": 2.383, "optical_permittivity_zz": 2.594, "gap_ev": {"r2scan": 4.166, "hse06": 5.468, "dielectric_dependent_pbe0": 7.676, "dielectric_dependent_pbe0_with_vibrations": 7.068}, "cations": {"Si": {"anions_around": 4.0, "median_bond_angstrom": 1.62}, "Ti": {"anions_around": 4.636, "median_bond_angstrom": 1.824}}, "largest_force_left_ev_angstrom": 0.035, "structure_from_learned_potential": {"lattice_angstrom": [[11.93, 0.0, 0.0], [0.0, 11.93, 0.0], [0.0, 0.0, 11.93]], "sites_fractional": [["Si", 0.5298, 0.777, 0.9726], ["O", 0.5711, 0.8073, 0.4347], ["O", 0.6919, 0.8246, 0.2473], ["Ti", 0.0718, 0.4677, 0.0602], ["Ti", 0.4387, 0.1442, 0.2705], ["Ti", 0.9019, 0.639, 0.4591], ["Ti", 0.667, 0.6536, 0.5354], ["O", 0.545, 0.4256, 0.3107], ["O", 0.8943, 0.1928, 0.1779], ["O", 0.3392, 0.2005, 0.7788], ["O", 0.378, 0.8512, 0.3405], ["O", 0.2572, 0.5736, 0.8562], ["Si", 0.9986, 0.1324, 0.7555], ["O", 0.5114, 0.3585, 0.6172], ["Si", 0.4322, 0.1182, 0.826], ["O", 0.0226, 0.8211, 0.7338], ["O", 0.3867, 0.5822, 0.6879], ["O", 0.0194, 0.0954, 0.6247], ["O", 0.6289, 0.0968, 0.0057], ["O", 0.7793, 0.6456, 0.8431], ["Ti", 0.4315, 0.3562, 0.0585], ["O", 0.5067, 0.9045, 0.0074], ["O", 0.9735, 0.5116, 0.4187], ["O", 0.9709, 0.603, 0.7401], ["O", 0.2724, 0.7534, 0.1488], ["O", 0.4723, 0.4921, 0.1137], ["Si", 0.284, 0.6502, 0.7417], ["O", 0.9967, 0.7374, 0.1219], ["Si", 0.5107, 0.0344, 0.0362], ["O", 0.3244, 0.3831, 0.951], ["Ti", 0.0299, 0.4276, 0.3093], ["O", 0.0293, 0.169, 0.9998], ["O", 0.1788, 0.4553, 0.3244], ["O", 0.747, 0.2564, 0.8971], ["Si", 0.6353, 0.3048, 0.5942], ["Si", 0.4955, 0.5304, 0.2422], ["O", 0.7262, 0.9606, 0.4302], ["Si", 0.8111, 0.3166, 0.7941], ["Si", 0.0413, 0.6995, 0.6752], ["O", 0.2116, 0.6723, 0.3753], ["O", 0.7924, 0.6467, 0.1627], ["O", 0.1956, 0.5475, 0.0811], ["O", 0.1057, 0.421, 0.9205], ["Si", 0.17, 0.0606, 0.3079], ["O", 0.4216, 0.0001, 0.7612], ["O", 0.8008, 0.8561, 0.7739], ["Si", 0.6724, 0.7066, 0.1804], ["Si", 0.9293, 0.8861, 0.8102], ["O", 0.966, 0.6007, 0.9575], ["O", 0.786, 0.1584, 0.3772], ["O", 0.3007, 0.1026, 0.311], ["Si", 0.1413, 0.0903, 0.5658], ["Si", 0.6385, 0.3376, 0.3476], ["O", 0.9354, 0.7054, 0.3231], ["Si", 0.6941, 0.8411, 0.382], ["O", 0.1639, 0.9252, 0.2872], ["O", 0.1692, 0.6561, 0.6693], ["Si", 0.2218, 0.2415, 0.728], ["O", 0.5409, 0.5702, 0.5107], ["O", 0.4127, 0.7084, 0.9701], ["O", 0.6625, 0.7226, 0.667], ["O", 0.4118, 0.8832, 0.556], ["Ti", 0.3326, 0.911, 0.6788], ["Si", 0.8482, 0.2445, 0.2931], ["O", 0.6007, 0.7802, 0.8575], ["O", 0.994, 0.712, 0.5505], ["O", 0.6768, 0.3592, 0.4754], ["O", 0.5567, 0.3068, 0.9924], ["O", 0.4858, 0.0467, 0.168], ["Si", 0.2675, 0.547, 0.3715], ["Si", 0.8904, 0.5678, 0.8419], ["O", 0.5559, 0.1748, 0.814], ["O", 0.1023, 0.1303, 0.2158], ["O", 0.9097, 0.2339, 0.7558], ["O", 0.3157, 0.4926, 0.4866], ["O", 0.588, 0.6292, 0.253], ["Si", 0.0231, 0.1988, 0.1253], ["O", 0.2271, 0.3773, 0.7463], ["Si", 0.6257, 0.2093, 0.9274], ["Si", 0.7129, 0.7522, 0.7885], ["O", 0.6166, 0.7239, 0.061], ["Si", 0.2307, 0.4367, 0.8689], ["O", 0.7481, 0.3376, 0.2674], ["Si", 0.9223, 0.6566, 0.2008], ["O", 0.6362, 0.1686, 0.569], ["O", 0.1229, 0.0808, 0.4336], ["O", 0.9755, 0.5292, 0.1878], ["O", 0.2102, 0.206, 0.5971], ["Ti", 0.6579, 0.0994, 0.4351], ["O", 0.8595, 0.437, 0.8387], ["O", 0.7234, 0.3373, 0.6923], ["Ti", 0.2467, 0.798, 0.2914], ["O", 0.1201, 0.1813, 0.7944], ["O", 0.9513, 0.0185, 0.8141], ["O", 0.3153, 0.7808, 0.7599], ["O", 0.5729, 0.2145, 0.343], ["O", 0.1451, 0.7423, 0.9562], ["O", 0.0632, 0.3394, 0.1476], ["O", 0.7641, 0.7403, 0.4398], ["Si", 0.4655, 0.8957, 0.4328], ["O", 0.3762, 0.5666, 0.2913], ["O", 0.9568, 0.3017, 0.3519], ["Si", 0.0146, 0.7317, 0.9891], ["O", 0.786, 0.5671, 0.5444], ["O", 0.4074, 0.2629, 0.1776], ["O", 0.5101, 0.0216, 0.402], ["Ti", 0.4362, 0.4898, 0.578], ["O", 0.2131, 0.9863, 0.622], ["O", 0.9413, 0.8287, 0.9332], ["Ti", 0.2685, 0.6762, 0.0216], ["O", 0.415, 0.0973, 0.9606]]}, "structure_after_r2scan": {"lattice_angstrom": [[11.759, -0.09, -0.134], [-0.09, 11.762, 0.185], [-0.134, 0.185, 12.3]], "sites_fractional": [["Si", 0.5336, 0.7767, 0.9707], ["O", 0.5701, 0.8008, 0.432], ["O", 0.6896, 0.8291, 0.2482], ["Ti", 0.0696, 0.4704, 0.0613], ["Ti", 0.4419, 0.1352, 0.2634], ["Ti", 0.9109, 0.6412, 0.4552], ["Ti", 0.6755, 0.6486, 0.5374], ["O", 0.5383, 0.4256, 0.3152], ["O", 0.885, 0.1991, 0.1808], ["O", 0.3404, 0.2036, 0.7803], ["O", 0.3713, 0.847, 0.3464], ["O", 0.2592, 0.5734, 0.8561], ["Si", 0.9956, 0.1312, 0.7474], ["O", 0.5062, 0.3498, 0.6119], ["Si", 0.4319, 0.1176, 0.829], ["O", 0.0178, 0.8265, 0.7315], ["O", 0.3828, 0.5753, 0.6857], ["O", 0.0185, 0.0941, 0.6225], ["O", 0.6274, 0.1052, 0.0159], ["O", 0.7741, 0.6397, 0.8452], ["Ti", 0.4395, 0.356, 0.0534], ["O", 0.5155, 0.9075, 0.9962], ["O", 0.9834, 0.5152, 0.416], ["O", 0.9679, 0.6087, 0.7453], ["O", 0.2676, 0.7661, 0.1478], ["O", 0.4741, 0.4903, 0.1158], ["Si", 0.2863, 0.6475, 0.7425], ["O", 0.9982, 0.7431, 0.1165], ["Si", 0.5093, 0.0339, 0.0371], ["O", 0.324, 0.3798, 0.9537], ["Ti", 0.0326, 0.4303, 0.3083], ["O", 0.0289, 0.1682, 0.0138], ["O", 0.1856, 0.4456, 0.3207], ["O", 0.7541, 0.2503, 0.8925], ["Si", 0.6323, 0.2989, 0.5918], ["Si", 0.494, 0.5301, 0.2397], ["O", 0.7279, 0.9559, 0.4317], ["Si", 0.8112, 0.3142, 0.7888], ["Si", 0.0389, 0.7047, 0.6772], ["O", 0.2045, 0.6672, 0.3658], ["O", 0.7959, 0.6522, 0.1699], ["O", 0.1984, 0.5496, 0.0834], ["O", 0.1043, 0.4225, 0.9285], ["Si", 0.1672, 0.0636, 0.316], ["O", 0.424, 0.001, 0.7631], ["O", 0.7927, 0.8539, 0.771], ["Si", 0.6746, 0.712, 0.1802], ["Si", 0.9232, 0.8854, 0.8061], ["O", 0.9633, 0.5989, 0.9595], ["O", 0.7849, 0.159, 0.3784], ["O", 0.3013, 0.1037, 0.3081], ["Si", 0.1436, 0.0935, 0.5695], ["Si", 0.6347, 0.3375, 0.3509], ["O", 0.946, 0.7138, 0.3212], ["Si", 0.6933, 0.8381, 0.3794], ["O", 0.1558, 0.9269, 0.2965], ["O", 0.1678, 0.6609, 0.6739], ["Si", 0.2195, 0.2427, 0.7323], ["O", 0.5462, 0.5651, 0.5142], ["O", 0.4136, 0.7081, 0.9785], ["O", 0.6628, 0.7135, 0.666], ["O", 0.4185, 0.8868, 0.5551], ["Ti", 0.3408, 0.9112, 0.6764], ["Si", 0.8446, 0.2478, 0.2935], ["O", 0.594, 0.7697, 0.8544], ["O", 0.9946, 0.7159, 0.553], ["O", 0.6741, 0.3561, 0.4757], ["O", 0.5647, 0.3175, 0.9825], ["O", 0.4797, 0.0331, 0.1646], ["Si", 0.2694, 0.5454, 0.3648], ["Si", 0.8891, 0.5669, 0.8437], ["O", 0.5583, 0.1737, 0.8199], ["O", 0.0924, 0.1357, 0.2304], ["O", 0.9099, 0.2366, 0.745], ["O", 0.3192, 0.4963, 0.4804], ["O", 0.5884, 0.6304, 0.248], ["Si", 0.0167, 0.2003, 0.1325], ["O", 0.2189, 0.3786, 0.7548], ["Si", 0.6295, 0.2124, 0.9287], ["Si", 0.7062, 0.7456, 0.7866], ["O", 0.6257, 0.7304, 0.0597], ["Si", 0.2282, 0.4362, 0.8735], ["O", 0.7442, 0.344, 0.2728], ["Si", 0.9289, 0.6644, 0.2035], ["O", 0.6353, 0.1616, 0.568], ["O", 0.1321, 0.0852, 0.4404], ["O", 0.9817, 0.5362, 0.1913], ["O", 0.2082, 0.2129, 0.6041], ["Ti", 0.6586, 0.0955, 0.4375], ["O", 0.8605, 0.4344, 0.8348], ["O", 0.7184, 0.335, 0.6904], ["Ti", 0.2392, 0.7995, 0.2882], ["O", 0.1186, 0.1741, 0.794], ["O", 0.9425, 0.0199, 0.8086], ["O", 0.3263, 0.7785, 0.7579], ["O", 0.5714, 0.2107, 0.3431], ["O", 0.1441, 0.7431, 0.9546], ["O", 0.0571, 0.3437, 0.1502], ["O", 0.7665, 0.7345, 0.4334], ["Si", 0.4648, 0.8909, 0.4329], ["O", 0.3749, 0.5713, 0.2842], ["O", 0.9566, 0.3031, 0.3512], ["Si", 0.0126, 0.7328, 0.9878], ["O", 0.7975, 0.5645, 0.5438], ["O", 0.4204, 0.2551, 0.1669], ["O", 0.5118, 0.0168, 0.3944], ["Ti", 0.435, 0.4875, 0.5784], ["O", 0.217, 0.9878, 0.6253], ["O", 0.9371, 0.8269, 0.9268], ["Ti", 0.2678, 0.6833, 0.0288], ["O", 0.412, 0.096, 0.9595]]}, "run_times": ["r²SCAN and HSE06 on the channel's crystal in our DFT code (8 atoms): 8 s on 16 vCPUs (Intel Xeon).", "melt, quench and vibrations of the glass with PET-MAD, 6 runs (111 atoms): 951 to 2,157 s each on 4 vCPUs (AMD EPYC, Intel Xeon).", "r²SCAN relaxation of the glass in our DFT code, 6 runs (111 atoms): 108 to 285 s each on 16 vCPUs (AMD EPYC).", "levels of the glass in our DFT code, once with HSE06 and twice with dielectric-dependent PBE0, 6 runs (111 atoms): 272 to 908 s each on 16 vCPUs (AMD EPYC, Intel Xeon).", "melt and quench of the insulator on the channel with PET-MAD, 10 runs (282 atoms): 1,135 to 5,177 s each on 16 vCPUs (AMD EPYC).", "r²SCAN relaxation of the stack in our DFT code, 10 runs (378 atoms): 194 to 346 s each on 16 vCPUs (AMD EPYC, Intel Xeon)."]}